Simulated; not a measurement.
{"series": "Capture at the levels of La_Al–v_Al in α-Al₂O₃", "what_changes": "the charge", "about": "These values are gathered from the members' own records, and the series may have further members that aren't given here. A pair of members is compared in the methods that have both. The methods disagree on it if two put it in opposite orders, each by more than any stated margin, and it's otherwise too close to tell if one is within that margin. Signs are counted likewise. A percentage is null where the mean size is within the margin. Agreement between methods doesn't show that they're right.", "quantities": [{"quantity": "the level above the valence band, in eV", "methods_and_checks": ["DFT, in supercells of 120 to 224 sites, with the screened hybrid HSE06, r²SCAN with 1/ε∞ of exact exchange (DD-r²SCAN), the middle-range hybrid HISS and plain r²SCAN. Each has its own band edges and its own curves, along the line between the two charges' minima. A small v is a vacancy. HSE06's levels passed their lab check, missing 55 measured ones, mostly in Si, Ge and GaN, by 0.13 eV on average (10% of the gap), while HISS's and r²SCAN's failed it. HSE06's differences within a host missed by 0.14 eV, nearly their own mean size, its only three in oxides were about 0.4 eV too shallow, and no gate oxide or silicon nitride was checked."], "members": [{"member": "(+2/+1)", "note": "+1 is never the stable charge. Its own record has further notes. Its +1 is a form that was reached from a neighbouring charge, 0.35 eV (4% of the gap) under the search's, and other members may have such a form uncounted. The search for starts, in HSE06 or r²SCAN, met a state well under its own lowest La_Al–v_Al(+2), at this charge or another, in which the host had rearranged further or another defect had formed. That state wasn't taken as a start. The search for starts, in HSE06 or r²SCAN, met a state well under its own lowest La_Al–v_Al(+1), at this charge or another, in which the host had rearranged further or another defect had formed. That state wasn't taken as a start.", "HSE06": 0.86, "DD-r²SCAN": 1.95, "HISS": 1.4, "r²SCAN": 0.09}, {"member": "(-1/-2)", "note": "-2 is never the stable charge. Its own record has further notes.", "HSE06": 2.38, "DD-r²SCAN": 3.31, "HISS": 3.07, "r²SCAN": 1.26}, {"member": "(-2/-3)", "note": "-2 is never the stable charge. Its own record has further notes.", "HSE06": 2.32, "DD-r²SCAN": 3.24, "HISS": 2.72, "r²SCAN": 1.74}], "agreement": {"margin": 0.03, "all methods": {"on_each_member's_sign": {"disagree": 0}}, "DD-r²SCAN against HSE06": {"on_each_member's_sign": {"disagree": 0}, "on_each_pair's_order": {"disagree": 0}, "mean_difference": 0.98, "mean_absolute_difference_as_percent_of_the_mean_size": 52.9, "mean_absolute_difference_in_changes_between_members_as_percent_of_their_mean_size": 11.2}, "HISS against HSE06": {"on_each_member's_sign": {"disagree": 0}, "on_each_pair's_order": {"disagree": 0}, "mean_difference": 0.543, "mean_absolute_difference_as_percent_of_the_mean_size": 29.3, "mean_absolute_difference_in_changes_between_members_as_percent_of_their_mean_size": 19.1}, "r²SCAN against HSE06": {"on_each_member's_sign": {"disagree": 0}, "mean_difference": -0.823, "mean_absolute_difference_as_percent_of_the_mean_size": 44.4, "mean_absolute_difference_in_changes_between_members_as_percent_of_their_mean_size": 35.5}}}, {"quantity": "the mean of the two charges' relaxation energies, in eV", "methods_and_checks": ["DFT, in supercells of 120 to 224 sites, with the screened hybrid HSE06, r²SCAN with 1/ε∞ of exact exchange (DD-r²SCAN), the middle-range hybrid HISS and plain r²SCAN. Each has its own band edges and its own curves, along the line between the two charges' minima. A small v is a vacancy. These missed their lab check: 20 in HSE06, mostly in GaN, were too large by 0.17 eV on average (53% of their mean), as an offset and not a factor, though changes within a host were good to 28%."], "members": [{"member": "(+2/+1)", "note": "+1 is never the stable charge. Its own record has further notes. Its +1 is a form that was reached from a neighbouring charge, 0.35 eV (4% of the gap) under the search's, and other members may have such a form uncounted."}, {"member": "(-1/-2)", "note": "-2 is never the stable charge. Its own record has further notes.", "HSE06": 3.47, "DD-r²SCAN": 3.94, "HISS": 4.06, "r²SCAN": 2.73}, {"member": "(-2/-3)", "note": "-2 is never the stable charge. Its own record has further notes.", "HSE06": 1.38, "DD-r²SCAN": 1.58, "HISS": 1.6, "r²SCAN": 0.87}], "agreement": {"margin": 0.03, "all methods": {"on_each_member's_sign": {"disagree": 0}, "on_each_pair's_order": {"disagree": 0}}, "DD-r²SCAN against HSE06": {"on_each_member's_sign": {"disagree": 0}, "on_each_pair's_order": {"disagree": 0}, "mean_difference": 0.335, "mean_absolute_difference_as_percent_of_the_mean_size": 13.8, "mean_absolute_difference_in_changes_between_members_as_percent_of_their_mean_size": 12.9}, "HISS against HSE06": {"on_each_member's_sign": {"disagree": 0}, "on_each_pair's_order": {"disagree": 0}, "mean_difference": 0.405, "mean_absolute_difference_as_percent_of_the_mean_size": 16.7, "mean_absolute_difference_in_changes_between_members_as_percent_of_their_mean_size": 17.7}, "r²SCAN against HSE06": {"on_each_member's_sign": {"disagree": 0}, "on_each_pair's_order": {"disagree": 0}, "mean_difference": -0.625, "mean_absolute_difference_as_percent_of_the_mean_size": 25.8, "mean_absolute_difference_in_changes_between_members_as_percent_of_their_mean_size": 11.0}}}, {"quantity": "the classical barrier to capturing an electron, in eV, where the level is in the gap and the curves give one under 2.5", "methods_and_checks": ["DFT, in supercells of 120 to 224 sites, with the screened hybrid HSE06, r²SCAN with 1/ε∞ of exact exchange (DD-r²SCAN), the middle-range hybrid HISS and plain r²SCAN. Each has its own band edges and its own curves, along the line between the two charges' minima. A small v is a vacancy. These missed their lab check: half of 16 in HSE06 were 0.12 to 2.3 eV where the measured activation energy is under 0.09, so a high one doesn't show that the real capture is slow."], "members": [{"member": "(+2/+1)", "note": "+1 is never the stable charge. Its own record has further notes. Its +1 is a form that was reached from a neighbouring charge, 0.35 eV (4% of the gap) under the search's, and other members may have such a form uncounted."}, {"member": "(-1/-2)", "note": "-2 is never the stable charge. Its own record has further notes. HSE06's, HISS's and r²SCAN's rest on an extended curve.", "HSE06": 0.08}, {"member": "(-2/-3)", "note": "-2 is never the stable charge. Its own record has further notes."}]}, {"quantity": "the classical barrier to capturing a hole, in eV, where the level is in the gap and the curves give one under 2.5", "methods_and_checks": ["DFT, in supercells of 120 to 224 sites, with the screened hybrid HSE06, r²SCAN with 1/ε∞ of exact exchange (DD-r²SCAN), the middle-range hybrid HISS and plain r²SCAN. Each has its own band edges and its own curves, along the line between the two charges' minima. A small v is a vacancy. These missed their lab check: half of 16 in HSE06 were 0.12 to 2.3 eV where the measured activation energy is under 0.09, so a high one doesn't show that the real capture is slow."], "members": [{"member": "(+2/+1)", "note": "+1 is never the stable charge. Its own record has further notes. Its +1 is a form that was reached from a neighbouring charge, 0.35 eV (4% of the gap) under the search's, and other members may have such a form uncounted."}, {"member": "(-1/-2)", "note": "-2 is never the stable charge. Its own record has further notes.", "HSE06": 0.01, "DD-r²SCAN": 0.06, "HISS": 0.0, "r²SCAN": 0.04}, {"member": "(-2/-3)", "note": "-2 is never the stable charge. Its own record has further notes. HSE06's is not found, as the level stops moving."}]}]}